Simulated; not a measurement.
{"formula": "RbCu2VS4", "space_group": "Ama2", "property": "point defect", "of": {"defect": "Cu vacancy", "site": ["Cu", "4a", 0, 0, 0.2629]}, "method": {"name": "HSE06 supercell at one k-point, with the atoms held where r²SCAN left them after a search in PBEsol, and corrected for its size", "program": "VASP 6.6.1, with our DFT code for the band gap and the permittivities, and pydefect 0.10.1 for the correction"}, "notes": ["The remaining notes are on the crystal's structure and ground state.", "r²SCAN puts Cu's and Ag's filled d levels too high, so such a compound's gap is typically 0.6 to 1.1 eV too narrow, and can close."], "caution": "Some of these results are doubtful; see the notes after them.", "values": {"host_band_gap_eV": 2.15, "stable_charges": [0, -1], "transition_levels": [{"charges": "0/-1", "above_valence_band_eV": null, "below_conduction_band_eV": null}]}, "structure": {"cell": {"a": 7.404, "b": 18.397, "c": 5.391}, "sites": [["Rb", "4b", 0.25, 0.1826, 0], ["Cu", "4a", 0, 0, 0.2629], ["Cu", "4b", 0.25, 0.396, 0.2464], ["V", "4b", 0.25, 0.3934, 0.7468], ["S", "4b", 0.25, 0.2991, 0.5096], ["S", "4b", 0.25, 0.4927, 0.5137], ["S", "8c", 0.0095, 0.3942, 0.9814]], "relaxed_in": "r²SCAN", "starting_structure": "a measured one from the Crystallography Open Database"}, "ground_state": {"method": "r²SCAN", "program": "our DFT code", "energy_above_hull_meV_per_atom": 0, "magnetic_order": "none"}, "notes_on_the_results": {"notes": ["Charges from +1 to −1 were calculated, in a supercell of 64 atoms whose images lie 12.1 Å apart. There, at one mean-value k-point, away from Γ, VASP relaxed six defect structures with PBEsol, and then, with r²SCAN, the best at each charge that the defect held. A relaxation stops, often at its first step in the second functional, once it is predicted to gain under 4 meV more in the first or 8 meV in the second, and that gain is counted. One that runs out of steps may have up to 50 meV left. The size correction (after Kumagai and Oba) uses a static permittivity of 7.5 to 8.7 by axis. Of two sites it is on the one that is lowest at a charge of −1, by 0.05 eV in PBEsol. Its other charges were started only there, and on another site its levels may differ.", "VASP then ran HSE06 on two of the defect's structures and on the perfect cell, with the atoms held. Those are the states that were stable in r²SCAN or might become so, and the hybrid hasn't tested any other charge. The valence-band top is the perfect cell's highest level, moved by r²SCAN's step from its k-point to the true top, and the gap of 2.1 eV is HSE06's by our DFT code.", "A carrier is widely spread in the hybrid. In so small a cell its exchange with itself and the size correction then make its level too deep, so that isn't settled. In our tests such acceptors came out 0.15 to 0.35 eV deeper than measured.", "As the Fermi level rises through the gap, the defect's charge goes from 0 to −1. (0/−1) isn't settled, and came out 0.25 eV above the valence-band top and 1.90 eV below the conduction-band bottom. No positive state was found to be stable in the gap.", "Counting from the valence-band top, the study from r²SCAN's energies, in the same gap, has (0/−1) at 0.12 eV.", "At a charge of −1, its 4 nearest S (at first 2.28 Å away) move by up to 0.2 Å outwards and 0.1 Å inwards, and its 2 nearest V (at first 2.70 Å away) move about 0.05 Å outwards. At a charge of 0, with one unpaired electron, its 4 nearest S (at first 2.28 Å away) move by up to 0.2 Å outwards and 0.1 Å inwards, and its 2 nearest V (at first 2.70 Å away) move about 0.05 Å outwards.", "At a charge of 0 a carrier has a wide orbital, which in so small a cell gains up to 0.09 eV too much by exchange with itself, so it may be bound that much less."], "on_the_method": {"known_error": "This sort of defect wasn't checked systematically, but donors' levels deeper than 0.1 eV were 0.3 eV from measured ones on average, and anion vacancies' 0.5 eV."}}, "run_times": {"this_property": ["Our DFT code, r²SCAN single point (16 atoms, 36 k-points): 36 s on 4 vCPUs (Intel Xeon Platinum 8259CL).", "Our DFT code, HSE06 single point with band energies (16 atoms, 48 k-points, bands at 1 k-point): 4.1 min on 16 vCPUs (AMD EPYC).", "Our DFT code, r²SCAN single point with band energies (16 atoms, 48 k-points, bands at 4 k-points): 18 s on 4 vCPUs (AMD EPYC).", "Our DFT code, r²SCAN DFPT Γ-point phonons, permittivity and Born charges with their ground state (16 atoms, 72 k-points, further k-points of its own for the field's response): 4.0 min on 4 vCPUs (AMD EPYC 9R45).", "pydefect, finite-size charge corrections, 9 runs: 2 to 3 s each on 4 vCPUs (AMD EPYC), summing to 21 s.", "Its runs, timed or not, include those on the perfect crystal, and the semilocal search for the defect's structures."]}}